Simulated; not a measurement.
{"formula": "Ga5O7(OH)", "space_group": "P6_3mc", "property": "effective masses", "method": {"name": "r²SCAN without spin–orbit coupling or phonons, as the bare bands' conductivity masses, averaged over each edge's carriers at 300 K", "program": "The DFT code and BoltzTraP2 26.3.1", "known_error": "We have no test on bands as narrow as its holes', whose masses depend strongly on the functional, and whose real carriers often hop as small polarons, while in our tests the electrons' masses of 12 semiconductors were 8% off HSE06's."}, "notes": ["A carrier's mass is the harmonic mean over directions.", "The distance to the next band is the least at one k-point, among the states within 0.1 eV of the edge.", "The remaining notes are on the crystal's structure and ground state.", "The gap in r²SCAN is typically 20 to 30% too narrow, by our tests."], "values": {"electron_mass_mₑ": 0.28, "electron_masses_by_direction_mₑ": {"in the ab plane": 0.27, "along c": 0.3}, "electron_density_of_states_mass_mₑ": 0.27, "effective_density_of_conduction_states_at_300_K_per_cm3": 3.6e+18, "conduction_bottom_at": "Γ", "distance_to_the_next_conduction_band_eV": 1.93, "hole_mass_mₑ": 4.5, "hole_masses_by_direction_mₑ": {"in the ab plane": 5.9, "along c": 3.0}, "hole_density_of_states_mass_mₑ": 7.1, "effective_density_of_valence_states_at_300_K_per_cm3": 4.7e+20, "valence_top_at": "Γ", "distance_to_the_next_valence_band_eV": 0.0}, "structure": {"cell": {"a": 5.824, "c": 9.063}, "sites": [["Ga", "2b", "1/3", "2/3", 0], ["Ga", "2b", "1/3", "2/3", 0.3829], ["Ga", "6c", 0.1661, 0.8339, 0.6795], ["O", "2a", 0, 0, 0.0579], ["O", "2b", "1/3", "2/3", 0.7912], ["O", "6c", 0.165, 0.835, 0.2826], ["O", "6c", 0.4849, 0.5151, 0.5433], ["H", "2a", 0, 0, 0.4502]], "relaxed_in": "r²SCAN", "starting_structure": "a calculated one from the Materials Cloud three-dimensional crystals database, as copied in the data set Massive Atomic Diversity"}, "ground_state": {"method": "r²SCAN", "program": "dft", "energy_above_hull_meV_per_atom": 10, "magnetic_order": "none"}, "notes_on_the_results": {"notes": ["Two bands meet at the valence top."]}, "run_times": {"this_property": ["r²SCAN single point with band energies, 2 runs (28 atoms, 48 k-points): 10 s (bands at 3 k-points) and 27 s (bands at 24 k-points) on 4 vCPUs (AMD EPYC).", "r²SCAN single point with band energies, 4 runs (28 atoms, 48 k-points): from 15 s (bands at 48 k-points) to 64 s (bands at 320 k-points) on 16 vCPUs (AMD EPYC), summing to 2.3 min.", "BoltzTraP2, band interpolation and Boltzmann transport (28 atoms, 7 bands, 124 irreducible k-points): 13 s on 4 vCPUs (AMD EPYC).", "Together these used 40 vCPU-minutes."]}}